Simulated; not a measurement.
{"material": "amorphous Sb₄₃Ge₂₂Te₃₅", "family": "selector and phase-change alloys", "design": {"base": "Sb", "second": "Ge", "second_percent": 22, "third": "Te", "third_percent": 35, "fourth": null, "fourth_percent": 0}, "nominal_atomic_percent": {"Ge": 22.0, "Sb": 43.0, "Te": 35.0}, "method": "One cell of this glass, which learned potentials quenched from the melt and DFT then relaxed. One cell's values scatter about the glass's. The melts were cooled under a load, which was chosen to bring six trial glasses near their measured densities. So fast a quench leaves more disorder than a real glass has, and the composition may really crystallise or unmix. VASP then calculated the cells in r²SCAN+rVV10 at one k-point, without spin. A cell counts as relaxed if no force is over 0.15 eV/Å. A learned potential proposes how the ions follow a strain or a field, and directions in which it slides are pinned. That can leave one cell's modulus a fifth too high. The moduli are Voigt's averages, an upper bound. Neighbours are counted within 0.4 Å of the sum of their covalent radii but not across four-membered rings, and their means are over the atoms. The mean bond length averages each kind of bond's median. The formation energy is from the elements' crystals and molecules, whose runs had their own cutoff and k-meshes, with no correction. The electrons' responses are plain r²SCAN's. The spectrum is of independent electrons on a finer mesh, with the empty bands raised by HSE06's shift. Tauc's line is fitted where α is 100,000 to 400,000 per cm. The index is at 1550 nm, from that spectrum alone. The index leaves out the defects' absorption, below the Tauc gap or under 0.25 eV in r²SCAN. A nearly gapless cell's index can be a fifth from the others'.", "check_against_measurements": {"summary": "Against measurements on chalcogenide films and glasses, this method's mean error, and its root-mean-square error in a change, were: density 3% low and 4% (32 cases, and 1 with no value); Young's modulus 14% low and 20% (32 cases); index 7% high and 11% (18 cases); dielectric constant κ 4% high and 24% (8 cases, and 2 with no value); Tauc gap 22% low and 29% (27 cases). Over amorphous materials of all sorts, they were 1% high and 2% for 50 bond lengths, and 1% high and 13% for 53 coordination numbers. Between like materials the Tauc gap did no better than predicting no change. There were too few cases to judge dielectric constant κ. No formation energy or thermal conductivity was compared.", "properties": {"density": {"bar": "met", "least_change_taken_as_resolved": "10%"}, "Young's modulus": {"bar": "missed, with an error in a change of 20%, against a bar of 13% and 44% for predicting no change", "least_change_taken_as_resolved": "22%"}, "refractive index": {"bar": "missed, with an error in a change of 11%, against a bar of 3.5% and 22% for predicting no change", "least_change_taken_as_resolved": "13%"}, "mean bond length": {"bar": "missed, with an error in a change of 2.7% among films, against a bar of 2% and 22% for predicting no change", "least_change_taken_as_resolved": "4%"}, "mean coordination number": {"bar": "missed, with an error in a change of 13% (15% among films), against a bar of 10% and 69% for predicting no change", "least_change_taken_as_resolved": "17%"}}, "failed": {"Tauc gap, between like materials": "an error in a change of 29%, against a bar of 9% and 24% for predicting no change"}}, "atoms_in_the_cell": {"Ge": 22, "Sb": 44, "Te": 36}, "density_g_per_cm3": 5.802, "youngs_modulus_gpa": 26.986, "mean_coordination": 3.0, "mean_bond_length_angstrom": 2.809, "formation_energy_ev_per_atom": 0.08, "refractive_index": 5.599, "bulk_modulus_gpa": 21.21, "shear_modulus_gpa": 10.476, "hse06_gap_between_levels_at_gamma_ev": 0.611, "failures": ["It gave no response to a field. The electrons didn't reach self-consistency."], "structure_from_the_learned_potential": {"cubic_cell_side_angstrom": 14.728, "positions_angstrom": {"Ge": [[11.555, 14.377, 14.051], [13.452, 5.657, 7.178], [1.178, 0.874, 3.506], [6.469, 4.781, 6.851], [13.665, 1.225, 2.464], [1.832, 12.484, 8.73], [0.945, 6.974, 10.631], [4.287, 10.014, 4.052], [7.631, 5.44, 4.77], [4.915, 6.278, 8.026], [1.528, 13.192, 4.139], [2.774, 0.779, 11.003], [12.217, 0.663, 10.369], [2.917, 7.634, 1.101], [9.865, 7.914, 1.256], [5.886, 10.207, 7.744], [9.532, 6.825, 5.637], [3.739, 3.511, 13.442], [14.187, 12.426, 5.305], [4.528, 4.827, 9.979], [12.078, 11.408, 8.881], [0.152, 13.459, 11.963]], "Sb": [[11.431, 7.055, 8.424], [7.736, 1.441, 14.52], [13.711, 0.05, 6.478], [8.383, 1.295, 3.986], [3.492, 1.514, 2.346], [0.182, 5.842, 3.606], [2.271, 12.015, 1.723], [10.915, 13.175, 3.357], [0.1, 11.255, 14.615], [12.627, 8.01, 12.526], [8.761, 12.261, 1.561], [9.194, 12.762, 5.966], [11.227, 4.396, 2.288], [13.457, 3.8, 5.178], [2.369, 3.842, 1.038], [3.458, 10.827, 6.706], [13.112, 13.607, 1.353], [8.995, 13.669, 13.754], [8.845, 8.508, 9.452], [0.526, 0.442, 14.048], [8.392, 4.638, 8.676], [11.945, 1.18, 4.51], [3.162, 14.367, 0.191], [7.359, 12.253, 8.607], [13.499, 9.528, 1.732], [9.461, 2.928, 12.624], [3.987, 9.24, 13.966], [0.747, 8.864, 12.982], [4.919, 13.372, 9.764], [6.552, 7.738, 13.61], [5.578, 8.334, 9.634], [7.468, 9.043, 5.963], [4.374, 5.575, 2.099], [2.689, 4.869, 4.711], [9.59, 2.139, 7.929], [5.26, 0.962, 12.735], [2.594, 6.854, 6.846], [12.215, 2.059, 13.159], [12.363, 10.797, 4.136], [6.184, 1.271, 9.923], [11.059, 5.049, 10.509], [6.511, 3.411, 3.3], [5.13, 2.711, 5.779], [13.53, 3.322, 0.804]], "Te": [[12.367, 12.711, 12.104], [7.363, 8.607, 1.439], [3.648, 2.453, 9.067], [1.626, 11.42, 11.236], [1.215, 2.384, 5.733], [11.442, 13.953, 8.055], [1.318, 2.598, 12.32], [9.509, 7.349, 11.908], [9.982, 4.003, 5.5], [7.173, 11.388, 4.438], [11.073, 7.616, 3.56], [6.783, 14.185, 2.483], [10.5, 10.362, 6.849], [5.048, 10.924, 1.268], [12.337, 2.97, 8.775], [6.883, 4.419, 11.084], [11.091, 10.037, 0.252], [3.247, 5.815, 12.027], [0.997, 5.098, 8.504], [0.736, 6.654, 0.054], [14.148, 7.7, 5.622], [10.464, 5.731, 14.632], [8.663, 11.002, 10.746], [5.31, 7.627, 4.774], [13.335, 8.608, 9.818], [9.315, 0.815, 10.687], [0.339, 0.082, 9.646], [2.706, 8.876, 9.463], [1.948, 8.941, 3.176], [6.191, 5.136, 14.567], [6.926, 0.7, 6.776], [10.104, 1.812, 1.683], [3.648, 13.479, 5.619], [14.527, 11.037, 7.506], [5.613, 12.853, 12.389], [13.471, 5.33, 12.041]]}}, "structure_relaxed_by_dft": {"cubic_cell_side_angstrom": 14.896, "positions_angstrom": {"Ge": [[11.753, 14.497, 14.116], [13.479, 5.578, 7.372], [1.253, 0.887, 3.45], [6.514, 4.86, 6.988], [13.876, 1.226, 2.429], [2.112, 12.741, 8.589], [0.815, 6.968, 10.745], [4.234, 10.073, 4.212], [7.796, 5.425, 4.923], [4.918, 6.347, 8.18], [1.484, 13.363, 4.04], [2.938, 0.806, 11.153], [12.585, 0.773, 10.476], [2.89, 7.779, 1.177], [9.862, 7.818, 0.997], [5.984, 10.314, 7.877], [9.736, 6.873, 5.591], [3.794, 3.571, 13.611], [14.305, 12.555, 5.154], [4.547, 4.895, 10.161], [12.564, 11.586, 8.837], [0.213, 13.594, 11.893]], "Sb": [[11.381, 7.152, 8.503], [7.929, 1.492, 14.676], [13.886, 14.85, 6.457], [8.579, 1.37, 4.131], [3.551, 1.509, 2.285], [0.185, 5.835, 3.696], [2.171, 12.123, 1.703], [11.095, 13.292, 3.335], [14.736, 11.34, 0.018], [12.815, 8.679, 12.358], [8.865, 12.497, 1.633], [9.247, 12.823, 6.318], [11.484, 4.357, 2.191], [13.763, 3.741, 5.318], [2.429, 3.894, 1.053], [3.414, 10.774, 7.077], [13.198, 13.719, 1.379], [9.144, 13.864, 13.944], [8.838, 8.553, 9.689], [0.644, 0.307, 14.12], [8.422, 4.715, 8.863], [12.203, 1.314, 4.56], [3.239, 14.407, 0.187], [7.47, 12.395, 8.765], [13.834, 9.424, 1.917], [9.597, 2.83, 12.661], [3.894, 9.667, 14.421], [0.739, 9.045, 13.074], [4.94, 13.632, 9.842], [6.312, 8.092, 13.745], [5.689, 8.439, 9.781], [7.558, 9.084, 6.081], [4.415, 5.71, 2.097], [2.652, 4.807, 4.852], [9.696, 2.201, 8.152], [5.316, 0.995, 12.902], [2.511, 6.875, 7.061], [12.399, 2.044, 13.203], [12.464, 10.849, 4.114], [6.254, 1.355, 10.075], [11.001, 5.338, 10.769], [6.671, 3.436, 3.435], [5.227, 2.722, 5.904], [13.719, 3.261, 0.674]], "Te": [[12.571, 12.856, 12.161], [7.526, 9.15, 1.158], [3.641, 2.597, 9.182], [1.554, 11.506, 11.106], [1.361, 2.327, 5.771], [11.698, 14.174, 8.115], [1.417, 2.575, 12.582], [9.473, 7.456, 12.183], [10.192, 4.092, 5.627], [7.376, 11.487, 4.633], [10.998, 7.698, 3.384], [6.961, 14.386, 2.658], [10.747, 10.515, 7.031], [5.174, 11.02, 1.654], [12.378, 3.104, 9.058], [6.914, 4.495, 11.26], [11.564, 9.75, 0.177], [3.195, 5.872, 12.193], [0.917, 5.04, 8.643], [0.723, 6.804, 0.038], [14.143, 7.616, 5.71], [10.327, 5.393, 14.78], [8.936, 11.121, 10.814], [5.532, 7.738, 4.682], [13.572, 8.648, 9.458], [9.223, 0.679, 10.721], [0.296, 0.26, 9.75], [2.69, 8.816, 9.467], [1.935, 8.862, 3.395], [6.225, 5.47, 14.833], [6.943, 0.731, 6.908], [10.21, 1.808, 1.747], [3.489, 13.508, 5.702], [0.049, 11.234, 7.334], [5.495, 13.017, 12.478], [13.416, 5.858, 12.288]]}}, "run_times": ["melt and quench on a learned NEP in LAMMPS, and an anneal on PET-MAD-S 1.6, 6 runs (98 to 102 atoms): 697 to 1,164 s each on 4 vCPUs (AMD EPYC, Intel Xeon).", "r²SCAN+rVV10 relaxation in VASP, 6 runs (98 to 102 atoms): 781 to 3,460 s each on 16 vCPUs (AMD EPYC, Intel Xeon).", "r²SCAN response to a field in VASP, with no result, 3 runs: 69 to 10,953 s each on 16 vCPUs (AMD EPYC).", "r²SCAN+rVV10 elastic constants in VASP, with no result: 223 s on 16 vCPUs (Intel Xeon).", "HSE06 levels in VASP, 4 runs (98 to 102 atoms): 151 to 253 s each on 16 vCPUs (AMD EPYC, Intel Xeon).", "r²SCAN optical spectrum in VASP, 4 runs (98 to 102 atoms): 607 to 845 s each on 16 vCPUs (AMD EPYC).", "r²SCAN+rVV10 elastic constants in VASP, 5 runs (98 to 102 atoms): 884 to 1,270 s each on 16 vCPUs (AMD EPYC, Intel Xeon).", "r²SCAN response to a field in VASP (102 atoms): 8,286 s on 16 vCPUs (AMD EPYC)."]}